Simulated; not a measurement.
{"formula": "Cs4Br3Cl", "space_group": "Cmmm", "property": "relaxed structure and formation energy", "method": {"name": "r²SCAN+rVV10", "program": "dft"}, "notes": ["A learned potential took the relaxation's first steps, and DFT finished it. No distortion of lower symmetry was looked for, except any that an order of spins or orbitals brings, so the crystal may be unstable against one.", "The hull is built from a list of measured and predicted phases of these elements, in the same method. Most of those were relaxed by a learned potential and then loosely by DFT, which in a few left the potential's cell as it was.", "A label such as Cs1 counts that element's sites, in the structure's order.", "The formation energy is relative to bcc Cs, solid Br₂ and Cl₂ molecules.", "The gap of a halide in r²SCAN+rVV10 is typically 25 to 35% too narrow, by our tests."], "values": {"formation_energy_eV_per_atom": -2.086, "energy_above_hull_meV_per_atom": 44, "cohesive_energy_eV_per_atom": 3.19, "band_gap_eV": 4.94, "gap_is_direct": true, "least_direct_gap_eV": 4.94, "density_g_per_cm3": 3.67, "volume_Å3_per_atom": 45.68, "magnetic_order": "none", "dimensions_of_bonding": 3, "is_polar": false, "nearest_neighbours_Å": {"Cs–Cl": 3.51, "Cs–Br": 3.58}, "neighbours": {"Cs1": "2 Cl at 3.52 Å and 4 Br (2 at 3.58 and 2 at 3.63 Å) [CsCl₂Br₄ octahedron]", "Cs2": "1 Cl at 3.51 Å and 5 Br (4 at 3.58 and 1 at 3.64 Å) [CsClBr₅ octahedron]", "Br1": "6 Cs (4 at 3.63 and 2 at 3.64 Å)", "Br2": "6 Cs at 3.58 Å", "Cl": "6 Cs (2 at 3.51 and 4 at 3.52 Å)"}, "lowest_mixture_of_other_formulas": [{"formula": "CsBr", "space_group": "Pm-3m", "share_of_atoms": 0.75, "formation_energy_eV_per_atom": -2.06, "structure_is_from": "the Materials Project"}, {"formula": "CsCl", "space_group": "Pm-3m", "share_of_atoms": 0.25, "formation_energy_eV_per_atom": -2.341, "structure_is_from": "the Materials Project"}], "energy_above_that_mixture_meV_per_atom": 44}, "structure": {"cell": {"a": 10.111, "b": 14.298, "c": 5.055}, "sites": [["Cs", "4g", 0.2417, 0, 0], ["Cs", "4j", 0, 0.2457, 0.5], ["Br", "2c", 0.5, 0, 0.5], ["Br", "4e", 0.25, 0.25, 0], ["Cl", "2d", 0, 0, 0.5]], "relaxed_in": "r²SCAN+rVV10", "before_relaxation": {"source": "a calculated one from the Alexandria database", "space_group": "Cmmm", "cell": {"a": 10.372, "b": 14.623, "c": 5.161}, "sites": [["Cs", "4g", 0.2412, 0, 0], ["Cs", "4j", 0, 0.2458, 0.5], ["Br", "2c", 0.5, 0, 0.5], ["Br", "4e", 0.25, 0.25, 0], ["Cl", "2d", 0, 0, 0.5]]}}, "notes_on_the_results": {"notes": ["Another structure of this formula, one from OQMD in space group Pm-3m, lies 4 meV per atom above the crystal, which counts as a tie, and its volume is about 2% larger.", "No moments survive from a start with parallel spins.", "The band gap is direct, at Γ."], "on_the_method": {"known_error": "On compounds with a large volume per atom in our tests, it missed measured formation enthalpies by 0.06 eV per atom and volumes by 1.7% on average. Its competing phases and elements may have used any of our builds. Put on one zero, their energies agreed within 0.13 meV per atom in nine of ten, but about one magnetic run in fifty ended in another state."}}, "run_times": {"relaxation_and_ground_state": ["The learned potential PET-MAD, first guess at the structure, which DFT may not use (8 atoms): 10 s on 4 vCPUs (AMD EPYC).", "r²SCAN+rVV10 single point (8 atoms, 32 k-points, spin-polarised): 14 s on 4 vCPUs (Intel Xeon).", "r²SCAN+rVV10 relaxation (8 atoms, 32 k-points, 5 steps): 9 s on 4 vCPUs (AMD EPYC).", "r²SCAN+rVV10 relaxation (8 atoms, 120 k-points, 2 steps): 3 s on 16 vCPUs (AMD EPYC).", "r²SCAN+rVV10 single point with band energies, 2 runs (8 atoms, 32 k-points): 9 s (bands at 33 k-points) and 9 s (bands at 8 k-points) on 4 vCPUs (AMD EPYC).", "Together these used 4.2 vCPU-minutes."]}}